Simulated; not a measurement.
{"material": "amorphous B₀.₉Si₀.₁O₀.₃₄N₀.₈ on 4H-SiC", "family": "amorphous insulators on GaN and silicon carbide", "design": {"channel": "4H-SiC", "host": "B", "guest": "Si", "share": 0.1, "nitrogen": 0.7}, "what": "one periodic stack of amorphous B₀.₉Si₀.₁O₀.₃₄N₀.₈ and 4H-SiC(0001), with two interfaces", "formula": "B61C120H24N61O26Si127", "method": "Quenched from the melt with the learned potential PET-MAD, and partly relaxed in r²SCAN with the channel's inner planes held. The barriers use this stack's line-up, HSE06 edges for the channel, and dielectric-dependent PBE0 edges for the vibrating glass. The channel is two mirrored halves, whose backs are capped with hydrogen and face each other across a gap.", "check_against_measurements": {"summary": "Barriers for holes were compared with 18 photoemission values from three groups, mostly of simple oxides on GaN. A change of insulator within one group's values was 0.63 eV off, against 1.03 eV for predicting no change, but among the metal oxides alone it was hardly better than predicting no change. Barriers for electrons failed the same check (1.6 eV off, no better than no change), and oxynitrides, the interface's own dipole and the other properties are unchecked.", "properties": {"barrier for holes": {"bar": "missed, with an error in a change of 0.63 eV, where 0.5 was allowed and predicting no change gives 1.03", "least_change_taken_as_resolved": "0.65 eV"}}, "failed": {"barrier for electrons": "an error in a change of 1.63 eV, against a bar of 0.50 and 1.60 for predicting no change"}}, "known_limit": "Against 12 measured cases on GaN and SiC, ten of this method's conduction edges were within about 0.8 eV, as often high as low. MgO's was about 3 eV too low, and that of an oxide of Al and Ti 1.5 eV too high. So a change in the barrier for electrons between insulators was no better than predicting none.", "caveats": ["By our own rule, a cell is partly crystallised if its cations' strongest Bragg peak is over half a perfect crystal's. Glassy ones have 0.15 to 0.4 of it, and some lie between.", "The hybrid's gaps of these glasses can miss those of real films by about 2 eV either way. Silica's is 9.9 eV against a measured 8.9 (Afanas'ev and Stesmans, 2000), and MgO's barriers on GaN are 2.3 eV for holes and 0.1 for electrons, against a measured 1.2 and 2.8 (Supardan and colleagues, 2019)."], "quench_ps": 13.8, "partly_crystallised": false, "strongest_bragg_peak_of_the_cations": 0.131, "barriers_ev": {"electrons": null, "holes": null}, "r2scan_gap_at_one_k_point_ev": 0.07, "largest_force_left_ev_angstrom": 0.081, "structure_from_learned_potential": {"lattice_angstrom": [[9.228, 5.328, 0.0], [-9.228, 5.328, 0.0], [0.0, 0.0, 47.101]], "sites_fractional": [["Si", 0.9953, 0.509, 0.5836], ["Si", 0.1611, 0.8317, 0.5807], ["Si", 0.0146, 0.0071, 0.5818], ["Si", 0.1601, 0.3292, 0.5816], ["Si", 0.3316, 0.6692, 0.5831], ["Si", 0.3419, 0.182, 0.5778], ["Si", 0.5014, 0.5151, 0.5809], ["Si", 0.6736, 0.839, 0.579], ["Si", 0.5008, 0.0108, 0.5811], ["Si", 0.6628, 0.3389, 0.5775], ["Si", 0.8281, 0.6672, 0.5799], ["Si", 0.8223, 0.1603, 0.5812], ["C", 0.1671, 0.6681, 0.5695], ["C", 0.3307, 0.0035, 0.5691], ["C", 0.1699, 0.1725, 0.5669], ["C", 0.3276, 0.5014, 0.5698], ["C", 0.5013, 0.8383, 0.5707], ["C", 0.503, 0.348, 0.5656], ["C", 0.667, 0.6729, 0.5669], ["C", 0.8422, 0.0043, 0.5688], ["C", 0.6645, 0.1709, 0.5666], ["C", 0.8332, 0.504, 0.5671], ["C", 0.9972, 0.835, 0.5682], ["C", 0.994, 0.3356, 0.5716], ["Si", 0.1666, 0.6662, 0.5285], ["Si", 0.3327, 0.0002, 0.5282], ["Si", 0.1668, 0.1676, 0.5273], ["Si", 0.3318, 0.4998, 0.5285], ["Si", 0.4997, 0.8338, 0.5285], ["Si", 0.5005, 0.3366, 0.5267], ["Si", 0.6668, 0.6672, 0.5272], ["Si", 0.8356, 0.0007, 0.5281], ["Si", 0.6665, 0.1672, 0.5273], ["Si", 0.8339, 0.5007, 0.5275], ["Si", 0.9992, 0.8338, 0.5279], ["Si", 0.9986, 0.3342, 0.5292], ["C", 0.1667, 0.5, 0.5151], ["C", 0.3333, 0.8333, 0.5151], ["C", 0.1667, 1.0, 0.5151], ["C", 0.3333, 0.3333, 0.5151], ["C", 0.5, 0.6667, 0.5151], ["C", 0.5, 0.1667, 0.5151], ["C", 0.6667, 0.5, 0.5151], ["C", 0.8333, 0.8333, 0.5151], ["C", 0.6667, 1.0, 0.5151], ["C", 0.8333, 0.3333, 0.5151], ["C", 0.0, 0.6667, 0.5151], ["C", 0.0, 0.1667, 0.5151], ["Si", 0.1667, 0.5, 0.4749], ["Si", 0.3333, 0.8333, 0.4749], ["Si", 0.1667, 1.0, 0.4749], ["Si", 0.3333, 0.3333, 0.4749], ["Si", 0.5, 0.6667, 0.4749], ["Si", 0.5, 0.1667, 0.4749], ["Si", 0.6667, 0.5, 0.4749], ["Si", 0.8333, 0.8333, 0.4749], ["Si", 0.6667, 1.0, 0.4749], ["Si", 0.8333, 0.3333, 0.4749], ["Si", 0.0, 0.6667, 0.4749], ["Si", 0.0, 0.1667, 0.4749], ["C", 0.1667, 0.6667, 0.4615], ["C", 0.3333, 0.0, 0.4615], ["C", 0.1667, 0.1667, 0.4615], ["C", 0.3333, 0.5, 0.4615], ["C", 0.5, 0.8333, 0.4615], ["C", 0.5, 0.3333, 0.4615], ["C", 0.6667, 0.6667, 0.4615], ["C", 0.8333, 0.0, 0.4615], ["C", 0.6667, 0.1667, 0.4615], ["C", 0.8333, 0.5, 0.4615], ["C", 0.0, 0.8333, 0.4615], ["C", 0.0, 0.3333, 0.4615], ["Si", 0.1667, 0.6667, 0.4214], ["Si", 0.3333, 0.0, 0.4214], ["Si", 0.1667, 0.1667, 0.4214], ["Si", 0.3333, 0.5, 0.4214], ["Si", 0.5, 0.8333, 0.4214], ["Si", 0.5, 0.3333, 0.4214], ["Si", 0.6667, 0.6667, 0.4214], ["Si", 0.8333, 0.0, 0.4214], ["Si", 0.6667, 0.1667, 0.4214], ["Si", 0.8333, 0.5, 0.4214], ["Si", 0.0, 0.8333, 0.4214], ["Si", 0.0, 0.3333, 0.4214], ["C", 1.0, 0.5, 0.4082], ["C", 0.1667, 0.8333, 0.4082], ["C", 0.0, 0.0, 0.4082], ["C", 0.1667, 0.3333, 0.4082], ["C", 0.3333, 0.6667, 0.4082], ["C", 0.3333, 0.1667, 0.4082], ["C", 0.5, 0.5, 0.4082], ["C", 0.6667, 0.8333, 0.4082], ["C", 0.5, 1.0, 0.4082], ["C", 0.6667, 0.3333, 0.4082], ["C", 0.8333, 0.6667, 0.4082], ["C", 0.8333, 0.1667, 0.4082], ["Si", 1.0, 0.5, 0.368], ["Si", 0.1667, 0.8333, 0.368], ["Si", 0.0, 0.0, 0.368], ["Si", 0.1667, 0.3333, 0.368], ["Si", 0.3333, 0.6667, 0.368], ["Si", 0.3333, 0.1667, 0.368], ["Si", 0.5, 0.5, 0.368], ["Si", 0.6667, 0.8333, 0.368], ["Si", 0.5, 1.0, 0.368], ["Si", 0.6667, 0.3333, 0.368], ["Si", 0.8333, 0.6667, 0.368], ["Si", 0.8333, 0.1667, 0.368], ["C", 0.1667, 0.6667, 0.3546], ["C", 0.3333, 0.0, 0.3546], ["C", 0.1667, 0.1667, 0.3546], ["C", 0.3333, 0.5, 0.3546], ["C", 0.5, 0.8333, 0.3546], ["C", 0.5, 0.3333, 0.3546], ["C", 0.6667, 0.6667, 0.3546], ["C", 0.8333, 0.0, 0.3546], ["C", 0.6667, 0.1667, 0.3546], ["C", 0.8333, 0.5, 0.3546], ["C", 0.0, 0.8333, 0.3546], ["C", 0.0, 0.3333, 0.3546], ["H", 0.1667, 0.6667, 0.3319], ["H", 0.3333, 0.0, 0.3319], ["H", 0.1667, 0.1667, 0.3319], ["H", 0.3333, 0.5, 0.3319], ["H", 0.5, 0.8333, 0.3319], ["H", 0.5, 0.3333, 0.3319], ["H", 0.6667, 0.6667, 0.3319], ["H", 0.8333, 0.0, 0.3319], ["H", 0.6667, 0.1667, 0.3319], ["H", 0.8333, 0.5, 0.3319], ["H", 0.0, 0.8333, 0.3319], ["H", 0.0, 0.3333, 0.3319], ["Si", 0.0042, 0.5063, 0.9995], ["Si", 0.1646, 0.8437, 0.0004], ["Si", 0.9969, 0.0006, 0.0075], ["Si", 0.1755, 0.3349, 0.9958], ["Si", 0.3258, 0.6668, 0.0002], ["Si", 0.3393, 0.1658, 0.0019], ["Si", 0.5091, 0.503, 0.9984], ["Si", 0.6445, 0.8171, 0.9983], ["Si", 0.5035, 0.0054, 0.0027], ["Si", 0.6824, 0.3473, 0.9984], ["Si", 0.8384, 0.6716, 0.0027], ["Si", 0.8284, 0.1675, 0.0002], ["C", 0.1645, 0.6727, 0.0133], ["C", 0.3346, 0.9998, 0.0144], ["C", 0.1686, 0.1682, 0.0123], ["C", 0.3365, 0.501, 0.0112], ["C", 0.4942, 0.8334, 0.0141], ["C", 0.5061, 0.3356, 0.0118], ["C", 0.6687, 0.6684, 0.0136], ["C", 0.8245, 0.9949, 0.0108], ["C", 0.6697, 0.1746, 0.0142], ["C", 0.8406, 0.5061, 0.0144], ["C", 0.0003, 0.8373, 0.0161], ["C", 0.0043, 0.3336, 0.0102], ["Si", 0.1662, 0.668, 0.0535], ["Si", 0.3335, 0.9992, 0.0543], ["Si", 0.1675, 0.1681, 0.0539], ["Si", 0.3337, 0.4999, 0.0525], ["Si", 0.4988, 0.8327, 0.0538], ["Si", 0.502, 0.3342, 0.053], ["Si", 0.6662, 0.6668, 0.0536], ["Si", 0.8306, 0.9983, 0.0536], ["Si", 0.6674, 0.1693, 0.0539], ["Si", 0.8343, 0.5004, 0.054], ["Si", 0.0002, 0.8333, 0.0554], ["Si", 0.0014, 0.3339, 0.0524], ["C", 0.1667, 0.5, 0.0667], ["C", 0.3333, 0.8333, 0.0667], ["C", 0.1667, 1.0, 0.0667], ["C", 0.3333, 0.3333, 0.0667], ["C", 0.5, 0.6667, 0.0667], ["C", 0.5, 0.1667, 0.0667], ["C", 0.6667, 0.5, 0.0667], ["C", 0.8333, 0.8333, 0.0667], ["C", 0.6667, 1.0, 0.0667], ["C", 0.8333, 0.3333, 0.0667], ["C", 0.0, 0.6667, 0.0667], ["C", 0.0, 0.1667, 0.0667], ["Si", 0.1667, 0.5, 0.1069], ["Si", 0.3333, 0.8333, 0.1069], ["Si", 0.1667, 1.0, 0.1069], ["Si", 0.3333, 0.3333, 0.1069], ["Si", 0.5, 0.6667, 0.1069], ["Si", 0.5, 0.1667, 0.1069], ["Si", 0.6667, 0.5, 0.1069], ["Si", 0.8333, 0.8333, 0.1069], ["Si", 0.6667, 1.0, 0.1069], ["Si", 0.8333, 0.3333, 0.1069], ["Si", 0.0, 0.6667, 0.1069], ["Si", 0.0, 0.1667, 0.1069], ["C", 0.1667, 0.6667, 0.1203], ["C", 0.3333, 0.0, 0.1203], ["C", 0.1667, 0.1667, 0.1203], ["C", 0.3333, 0.5, 0.1203], ["C", 0.5, 0.8333, 0.1203], ["C", 0.5, 0.3333, 0.1203], ["C", 0.6667, 0.6667, 0.1203], ["C", 0.8333, 0.0, 0.1203], ["C", 0.6667, 0.1667, 0.1203], ["C", 0.8333, 0.5, 0.1203], ["C", 0.0, 0.8333, 0.1203], ["C", 0.0, 0.3333, 0.1203], ["Si", 0.1667, 0.6667, 0.1604], ["Si", 0.3333, 0.0, 0.1604], ["Si", 0.1667, 0.1667, 0.1604], ["Si", 0.3333, 0.5, 0.1604], ["Si", 0.5, 0.8333, 0.1604], ["Si", 0.5, 0.3333, 0.1604], ["Si", 0.6667, 0.6667, 0.1604], ["Si", 0.8333, 0.0, 0.1604], ["Si", 0.6667, 0.1667, 0.1604], ["Si", 0.8333, 0.5, 0.1604], ["Si", 0.0, 0.8333, 0.1604], ["Si", 0.0, 0.3333, 0.1604], ["C", 1.0, 0.5, 0.1736], ["C", 0.1667, 0.8333, 0.1736], ["C", 0.0, 0.0, 0.1736], ["C", 0.1667, 0.3333, 0.1736], ["C", 0.3333, 0.6667, 0.1736], ["C", 0.3333, 0.1667, 0.1736], ["C", 0.5, 0.5, 0.1736], ["C", 0.6667, 0.8333, 0.1736], ["C", 0.5, 1.0, 0.1736], ["C", 0.6667, 0.3333, 0.1736], ["C", 0.8333, 0.6667, 0.1736], ["C", 0.8333, 0.1667, 0.1736], ["Si", 1.0, 0.5, 0.2138], ["Si", 0.1667, 0.8333, 0.2138], ["Si", 0.0, 0.0, 0.2138], ["Si", 0.1667, 0.3333, 0.2138], ["Si", 0.3333, 0.6667, 0.2138], ["Si", 0.3333, 0.1667, 0.2138], ["Si", 0.5, 0.5, 0.2138], ["Si", 0.6667, 0.8333, 0.2138], ["Si", 0.5, 1.0, 0.2138], ["Si", 0.6667, 0.3333, 0.2138], ["Si", 0.8333, 0.6667, 0.2138], ["Si", 0.8333, 0.1667, 0.2138], ["C", 0.1667, 0.6667, 0.2272], ["C", 0.3333, 0.0, 0.2272], ["C", 0.1667, 0.1667, 0.2272], ["C", 0.3333, 0.5, 0.2272], ["C", 0.5, 0.8333, 0.2272], ["C", 0.5, 0.3333, 0.2272], ["C", 0.6667, 0.6667, 0.2272], ["C", 0.8333, 0.0, 0.2272], ["C", 0.6667, 0.1667, 0.2272], ["C", 0.8333, 0.5, 0.2272], ["C", 0.0, 0.8333, 0.2272], ["C", 0.0, 0.3333, 0.2272], ["H", 0.1667, 0.6667, 0.2499], ["H", 0.3333, 0.0, 0.2499], ["H", 0.1667, 0.1667, 0.2499], ["H", 0.3333, 0.5, 0.2499], ["H", 0.5, 0.8333, 0.2499], ["H", 0.5, 0.3333, 0.2499], ["H", 0.6667, 0.6667, 0.2499], ["H", 0.8333, 0.0, 0.2499], ["H", 0.6667, 0.1667, 0.2499], ["H", 0.8333, 0.5, 0.2499], ["H", 0.0, 0.8333, 0.2499], ["H", 0.0, 0.3333, 0.2499], ["B", 0.0474, 0.4923, 0.79], ["N", 0.4798, 0.2685, 0.6568], ["B", 0.2092, 0.1133, 0.8207], ["B", 0.2905, 0.3609, 0.6643], ["N", 0.5752, 0.7654, 0.9636], ["B", 0.2215, 0.4041, 0.874], ["Si", 0.5773, 0.3913, 0.941], ["N", 0.7419, 0.1046, 0.7046], ["B", 0.2869, 0.6884, 0.7941], ["B", 0.0248, 0.8228, 0.8691], ["O", 0.6283, 0.9188, 0.8846], ["B", 0.0948, 0.8942, 0.8272], ["N", 0.766, 0.8792, 0.7059], ["B", 0.0323, 0.6203, 0.9054], ["B", 0.6394, 0.3928, 0.7254], ["O", 0.9574, 0.511, 0.7718], ["N", 0.0811, 0.0346, 0.6185], ["N", 0.3653, 0.5068, 0.6625], ["B", 0.6476, 0.4481, 0.8567], ["N", 0.6506, 0.0442, 0.9248], ["N", 0.6177, 0.7114, 0.6633], ["N", 0.003, 0.4375, 0.817], ["O", 0.2946, 0.6855, 0.8235], ["N", 0.759, 0.4678, 0.6637], ["N", 0.1664, 0.6427, 0.9187], ["B", 0.7123, 0.855, 0.6777], ["B", 0.0611, 0.973, 0.9131], ["O", 0.2383, 0.9121, 0.7377], ["Si", 0.6312, 0.2911, 0.6741], ["B", 0.6421, 0.4513, 0.8028], ["N", 0.1332, 0.8857, 0.9648], ["N", 0.0561, 0.711, 0.8805], ["O", 0.5382, 0.7007, 0.791], ["O", 0.3332, 0.1427, 0.9676], ["B", 0.3315, 0.1545, 0.666], ["N", 0.0128, 0.5238, 0.9626], ["N", 0.2985, 0.6638, 0.9637], ["N", 0.6706, 0.1681, 0.6582], ["B", 0.54, 0.1933, 0.7788], ["N", 0.1517, 0.0867, 0.9326], ["B", 0.94, 0.231, 0.7474], ["B", 0.7417, 0.9761, 0.6311], ["N", 0.5035, 0.0824, 0.7618], ["N", 0.1998, 0.5483, 0.7796], ["N", 0.8437, 0.2933, 0.7419], ["N", 0.5334, 0.7847, 0.8422], ["Si", 0.2219, 0.0268, 0.7178], ["B", 0.7799, 0.1377, 0.912], ["B", 0.5976, 0.6525, 0.9487], ["B", 0.8545, 0.6039, 0.676], ["N", 0.7619, 0.4811, 0.7426], ["B", 0.4462, 0.4865, 0.7292], ["O", 0.3947, 0.1243, 0.8898], ["B", 0.4838, 0.286, 0.8968], ["N", 0.7363, 0.9763, 0.6605], ["B", 0.158, 0.6079, 0.9488], ["B", 0.764, 0.4451, 0.8991], ["B", 0.0407, 0.4232, 0.8419], ["B", 0.3898, 0.5683, 0.6328], ["B", 0.3243, 0.7506, 0.6426], ["N", 0.5079, 0.3681, 0.8687], ["B", 0.3794, 0.3376, 0.8546], ["N", 0.6305, 0.3406, 0.9105], ["N", 0.1805, 0.3339, 0.9019], ["N", 0.956, 0.808, 0.841], ["N", 0.2236, 0.2178, 0.6594], ["B", 0.3193, 0.955, 0.6699], ["O", 0.1998, 0.3276, 0.961], ["N", 0.9009, 0.224, 0.9014], ["N", 0.8911, 0.518, 0.9177], ["O", 0.2645, 0.0165, 0.6466], ["N", 0.6486, 0.2813, 0.7092], ["B", 0.4372, 0.7436, 0.9498], ["N", 0.3297, 0.6558, 0.6223], ["B", 0.2121, 0.4503, 0.7611], ["B", 0.9922, 0.8002, 0.685], ["O", 0.8704, 0.6984, 0.9683], ["B", 0.5672, 0.9093, 0.91], ["N", 0.6477, 0.3453, 0.6139], ["O", 0.5136, 0.0447, 0.6159], ["N", 0.2119, 0.1627, 0.73], ["N", 0.2135, 0.8989, 0.847], ["O", 0.7938, 0.6402, 0.6148], ["N", 0.1291, 0.8172, 0.6168], ["N", 0.6861, 0.5762, 0.7832], ["B", 0.7193, 0.0892, 0.6752], ["B", 0.7938, 0.7643, 0.7164], ["O", 0.5215, 0.0152, 0.9677], ["O", 0.6941, 0.8357, 0.6169], ["O", 0.1524, 0.2966, 0.6168], ["N", 0.7639, 0.1007, 0.6154], ["B", 0.9856, 0.806, 0.954], ["Si", 0.3798, 0.9154, 0.7531], ["B", 0.8001, 0.7599, 0.9216], ["B", 0.494, 0.6108, 0.6805], ["B", 0.6181, 0.6964, 0.6328], ["O", 0.7739, 0.4826, 0.8709], ["B", 0.7484, 0.5956, 0.7567], ["O", 0.7678, 0.8348, 0.8633], ["N", 0.3088, 0.7493, 0.8728], ["N", 0.3454, 0.0662, 0.6898], ["B", 0.2057, 0.2723, 0.7427], ["N", 0.7217, 0.3877, 0.962], ["O", 0.8814, 0.0822, 0.7415], ["B", 0.596, 0.7746, 0.8165], ["O", 0.3244, 0.8156, 0.782], ["N", 0.9943, 0.7047, 0.6617], ["B", 0.6518, 0.0707, 0.9544], ["N", 0.4168, 0.3261, 0.9226], ["O", 0.7731, 0.7244, 0.7437], ["Si", 0.7941, 0.4935, 0.6287], ["N", 0.9465, 0.8408, 0.9268], ["N", 0.4386, 0.7837, 0.9203], ["B", 0.4544, 0.7231, 0.7224], ["O", 0.6635, 0.5045, 0.8302], ["O", 0.0769, 0.9286, 0.6961], ["Si", 0.2605, 0.0534, 0.8686], ["N", 0.0889, 0.4064, 0.8675], ["N", 0.8482, 0.7011, 0.696], ["N", 0.4789, 0.6157, 0.7106], ["B", 0.7377, 0.2227, 0.7199], ["Si", 0.2433, 0.2766, 0.9302], ["B", 0.3822, 0.7432, 0.8466], ["N", 0.3345, 0.8368, 0.6625], ["O", 0.5277, 0.4226, 0.7211], ["N", 0.5518, 0.5165, 0.9625], ["N", 0.0873, 0.9676, 0.8842], ["B", 0.0412, 0.6892, 0.6338], ["N", 0.5861, 0.3116, 0.7938], ["B", 0.209, 0.0367, 0.9546], ["N", 0.5089, 0.5681, 0.6172], ["B", 0.8257, 0.8143, 0.8382], ["B", 0.8554, 0.4271, 0.7528], ["B", 0.8721, 0.4714, 0.9477], ["N", 0.1304, 0.999, 0.8052], ["N", 0.0911, 0.3075, 0.7529], ["N", 0.9718, 0.5416, 0.6197], ["B", 0.6687, 0.6933, 0.7927], ["N", 0.2825, 0.1911, 0.8442], ["N", 0.7446, 0.8052, 0.8134], ["B", 0.6461, 0.1163, 0.6296], ["B", 0.7956, 0.0193, 0.719], ["B", 0.3065, 0.7232, 0.9037], ["O", 0.3764, 0.2243, 0.6115], ["B", 0.1916, 0.7767, 0.8659], ["B", 0.5024, 0.2828, 0.6272], ["N", 0.4352, 0.8237, 0.7312], ["N", 0.6614, 0.6794, 0.9208], ["B", 0.1494, 0.181, 0.6312], ["N", 0.3278, 0.4303, 0.7478], ["B", 0.6427, 0.8405, 0.8641], ["B", 0.1503, 0.9535, 0.628], ["O", 0.328, 0.4343, 0.8549], ["O", 0.7885, 0.1443, 0.966], ["B", 0.0394, 0.3141, 0.8931]]}, "structure_after_r2scan": {"lattice_angstrom": [[9.228, 5.328, 0.0], [-9.228, 5.328, 0.0], [0.0, 0.0, 47.101]], "sites_fractional": [["Si", 0.9943, 0.5031, 0.584], ["Si", 0.16, 0.8257, 0.5814], ["Si", 0.0151, 0.0022, 0.5825], ["Si", 0.1602, 0.3237, 0.5826], ["Si", 0.3315, 0.6633, 0.5839], ["Si", 0.3416, 0.1767, 0.5788], ["Si", 0.5014, 0.5088, 0.5811], ["Si", 0.6737, 0.8339, 0.5796], ["Si", 0.5005, 0.0052, 0.5816], ["Si", 0.6622, 0.3334, 0.5783], ["Si", 0.827, 0.6618, 0.5808], ["Si", 0.8216, 0.1535, 0.5819], ["C", 0.1669, 0.6632, 0.5696], ["C", 0.3302, 0.9988, 0.5692], ["C", 0.1701, 0.1682, 0.5671], ["C", 0.3272, 0.4962, 0.5698], ["C", 0.5013, 0.8335, 0.5708], ["C", 0.5026, 0.3425, 0.5658], ["C", 0.6672, 0.6683, 0.5668], ["C", 0.8425, 0.9994, 0.5687], ["C", 0.6647, 0.1663, 0.5668], ["C", 0.8321, 0.4994, 0.5672], ["C", 0.9965, 0.8298, 0.5684], ["C", 0.9938, 0.3303, 0.5719], ["Si", 0.1666, 0.6654, 0.5288], ["Si", 0.3325, 0.9995, 0.5285], ["Si", 0.1669, 0.1669, 0.5277], ["Si", 0.3316, 0.4987, 0.5288], ["Si", 0.4998, 0.833, 0.5289], ["Si", 0.5005, 0.3357, 0.527], ["Si", 0.667, 0.6666, 0.5274], ["Si", 0.836, 0.9999, 0.5283], ["Si", 0.6666, 0.1667, 0.5276], ["Si", 0.8334, 0.5, 0.5278], ["Si", 0.9987, 0.8329, 0.5283], ["Si", 0.9984, 0.333, 0.5295], ["C", 0.1667, 0.5, 0.5151], ["C", 0.3333, 0.8333, 0.5151], ["C", 0.1667, 1.0, 0.5151], ["C", 0.3333, 0.3333, 0.5151], ["C", 0.5, 0.6667, 0.5151], ["C", 0.5, 0.1667, 0.5151], ["C", 0.6667, 0.5, 0.5151], ["C", 0.8333, 0.8333, 0.5151], ["C", 0.6667, 1.0, 0.5151], ["C", 0.8333, 0.3333, 0.5151], ["C", 0.0, 0.6667, 0.5151], ["C", 0.0, 0.1667, 0.5151], ["Si", 0.1667, 0.5, 0.4749], ["Si", 0.3333, 0.8333, 0.4749], ["Si", 0.1667, 1.0, 0.4749], ["Si", 0.3333, 0.3333, 0.4749], ["Si", 0.5, 0.6667, 0.4749], ["Si", 0.5, 0.1667, 0.4749], ["Si", 0.6667, 0.5, 0.4749], ["Si", 0.8333, 0.8333, 0.4749], ["Si", 0.6667, 1.0, 0.4749], ["Si", 0.8333, 0.3333, 0.4749], ["Si", 0.0, 0.6667, 0.4749], ["Si", 0.0, 0.1667, 0.4749], ["C", 0.1667, 0.6667, 0.4615], ["C", 0.3333, 0.0, 0.4615], ["C", 0.1667, 0.1667, 0.4615], ["C", 0.3333, 0.5, 0.4615], ["C", 0.5, 0.8333, 0.4615], ["C", 0.5, 0.3333, 0.4615], ["C", 0.6667, 0.6667, 0.4615], ["C", 0.8333, 0.0, 0.4615], ["C", 0.6667, 0.1667, 0.4615], ["C", 0.8333, 0.5, 0.4615], ["C", 0.0, 0.8333, 0.4615], ["C", 0.0, 0.3333, 0.4615], ["Si", 0.1667, 0.6667, 0.4214], ["Si", 0.3333, 0.0, 0.4214], ["Si", 0.1667, 0.1667, 0.4214], ["Si", 0.3333, 0.5, 0.4214], ["Si", 0.5, 0.8333, 0.4214], ["Si", 0.5, 0.3333, 0.4214], ["Si", 0.6667, 0.6667, 0.4214], ["Si", 0.8333, 0.0, 0.4214], ["Si", 0.6667, 0.1667, 0.4214], ["Si", 0.8333, 0.5, 0.4214], ["Si", 0.0, 0.8333, 0.4214], ["Si", 0.0, 0.3333, 0.4214], ["C", 1.0, 0.5, 0.4082], ["C", 0.1667, 0.8333, 0.4082], ["C", 0.0, 0.0, 0.4082], ["C", 0.1667, 0.3333, 0.4082], ["C", 0.3333, 0.6667, 0.4082], ["C", 0.3333, 0.1667, 0.4082], ["C", 0.5, 0.5, 0.4082], ["C", 0.6667, 0.8333, 0.4082], ["C", 0.5, 1.0, 0.4082], ["C", 0.6667, 0.3333, 0.4082], ["C", 0.8333, 0.6667, 0.4082], ["C", 0.8333, 0.1667, 0.4082], ["Si", 1.0, 0.5, 0.368], ["Si", 0.1667, 0.8333, 0.368], ["Si", 0.0, 0.0, 0.368], ["Si", 0.1667, 0.3333, 0.368], ["Si", 0.3333, 0.6667, 0.368], ["Si", 0.3333, 0.1667, 0.368], ["Si", 0.5, 0.5, 0.368], ["Si", 0.6667, 0.8333, 0.368], ["Si", 0.5, 1.0, 0.368], ["Si", 0.6667, 0.3333, 0.368], ["Si", 0.8333, 0.6667, 0.368], ["Si", 0.8333, 0.1667, 0.368], ["C", 0.1667, 0.6667, 0.3546], ["C", 0.3333, 0.0, 0.3546], ["C", 0.1667, 0.1667, 0.3546], ["C", 0.3333, 0.5, 0.3546], ["C", 0.5, 0.8333, 0.3546], ["C", 0.5, 0.3333, 0.3546], ["C", 0.6667, 0.6667, 0.3546], ["C", 0.8333, 0.0, 0.3546], ["C", 0.6667, 0.1667, 0.3546], ["C", 0.8333, 0.5, 0.3546], ["C", 0.0, 0.8333, 0.3546], ["C", 0.0, 0.3333, 0.3546], ["H", 0.1667, 0.6667, 0.3319], ["H", 0.3333, 0.0, 0.3319], ["H", 0.1667, 0.1667, 0.3319], ["H", 0.3333, 0.5, 0.3319], ["H", 0.5, 0.8333, 0.3319], ["H", 0.5, 0.3333, 0.3319], ["H", 0.6667, 0.6667, 0.3319], ["H", 0.8333, 0.0, 0.3319], ["H", 0.6667, 0.1667, 0.3319], ["H", 0.8333, 0.5, 0.3319], ["H", 0.0, 0.8333, 0.3319], ["H", 0.0, 0.3333, 0.3319], ["Si", 0.0023, 0.5032, 0.9995], ["Si", 0.1631, 0.8403, 0.0001], ["Si", 0.9977, 0.9984, 0.0065], ["Si", 0.1741, 0.332, 0.9958], ["Si", 0.3252, 0.6638, 0.0001], ["Si", 0.3377, 0.1633, 0.0018], ["Si", 0.5069, 0.4997, 0.9986], ["Si", 0.6429, 0.8138, 0.9981], ["Si", 0.5021, 0.0024, 0.0023], ["Si", 0.6806, 0.3441, 0.9984], ["Si", 0.8367, 0.6689, 0.0026], ["Si", 0.8262, 0.1637, 0.9998], ["C", 0.1635, 0.6702, 0.0135], ["C", 0.3334, 0.9975, 0.0145], ["C", 0.1683, 0.1669, 0.0129], ["C", 0.335, 0.4985, 0.0117], ["C", 0.4933, 0.8314, 0.0142], ["C", 0.5044, 0.3327, 0.0123], ["C", 0.6675, 0.6659, 0.0139], ["C", 0.8246, 0.9928, 0.011], ["C", 0.6682, 0.1715, 0.0144], ["C", 0.8391, 0.5039, 0.0147], ["C", 0.9992, 0.8345, 0.0163], ["C", 0.0023, 0.3306, 0.0104], ["Si", 0.166, 0.6679, 0.0532], ["Si", 0.3333, 0.9986, 0.054], ["Si", 0.167, 0.1674, 0.0537], ["Si", 0.3335, 0.4994, 0.0523], ["Si", 0.4986, 0.8323, 0.0536], ["Si", 0.5017, 0.3334, 0.0528], ["Si", 0.6662, 0.6666, 0.0534], ["Si", 0.8309, 0.9977, 0.0532], ["Si", 0.6671, 0.1688, 0.0536], ["Si", 0.8341, 0.5001, 0.0538], ["Si", 0.9998, 0.8329, 0.0551], ["Si", 0.0009, 0.3331, 0.0521], ["C", 0.1667, 0.5, 0.0667], ["C", 0.3333, 0.8333, 0.0667], ["C", 0.1667, 1.0, 0.0667], ["C", 0.3333, 0.3333, 0.0667], ["C", 0.5, 0.6667, 0.0667], ["C", 0.5, 0.1667, 0.0667], ["C", 0.6667, 0.5, 0.0667], ["C", 0.8333, 0.8333, 0.0667], ["C", 0.6667, 1.0, 0.0667], ["C", 0.8333, 0.3333, 0.0667], ["C", 0.0, 0.6667, 0.0667], ["C", 0.0, 0.1667, 0.0667], ["Si", 0.1667, 0.5, 0.1069], ["Si", 0.3333, 0.8333, 0.1069], ["Si", 0.1667, 1.0, 0.1069], ["Si", 0.3333, 0.3333, 0.1069], ["Si", 0.5, 0.6667, 0.1069], ["Si", 0.5, 0.1667, 0.1069], ["Si", 0.6667, 0.5, 0.1069], ["Si", 0.8333, 0.8333, 0.1069], ["Si", 0.6667, 1.0, 0.1069], ["Si", 0.8333, 0.3333, 0.1069], ["Si", 0.0, 0.6667, 0.1069], ["Si", 0.0, 0.1667, 0.1069], ["C", 0.1667, 0.6667, 0.1203], ["C", 0.3333, 0.0, 0.1203], ["C", 0.1667, 0.1667, 0.1203], ["C", 0.3333, 0.5, 0.1203], ["C", 0.5, 0.8333, 0.1203], ["C", 0.5, 0.3333, 0.1203], ["C", 0.6667, 0.6667, 0.1203], ["C", 0.8333, 0.0, 0.1203], ["C", 0.6667, 0.1667, 0.1203], ["C", 0.8333, 0.5, 0.1203], ["C", 0.0, 0.8333, 0.1203], ["C", 0.0, 0.3333, 0.1203], ["Si", 0.1667, 0.6667, 0.1604], ["Si", 0.3333, 0.0, 0.1604], ["Si", 0.1667, 0.1667, 0.1604], ["Si", 0.3333, 0.5, 0.1604], ["Si", 0.5, 0.8333, 0.1604], ["Si", 0.5, 0.3333, 0.1604], ["Si", 0.6667, 0.6667, 0.1604], ["Si", 0.8333, 0.0, 0.1604], ["Si", 0.6667, 0.1667, 0.1604], ["Si", 0.8333, 0.5, 0.1604], ["Si", 0.0, 0.8333, 0.1604], ["Si", 0.0, 0.3333, 0.1604], ["C", 1.0, 0.5, 0.1736], ["C", 0.1667, 0.8333, 0.1736], ["C", 0.0, 0.0, 0.1736], ["C", 0.1667, 0.3333, 0.1736], ["C", 0.3333, 0.6667, 0.1736], ["C", 0.3333, 0.1667, 0.1736], ["C", 0.5, 0.5, 0.1736], ["C", 0.6667, 0.8333, 0.1736], ["C", 0.5, 1.0, 0.1736], ["C", 0.6667, 0.3333, 0.1736], ["C", 0.8333, 0.6667, 0.1736], ["C", 0.8333, 0.1667, 0.1736], ["Si", 1.0, 0.5, 0.2138], ["Si", 0.1667, 0.8333, 0.2138], ["Si", 0.0, 0.0, 0.2138], ["Si", 0.1667, 0.3333, 0.2138], ["Si", 0.3333, 0.6667, 0.2138], ["Si", 0.3333, 0.1667, 0.2138], ["Si", 0.5, 0.5, 0.2138], ["Si", 0.6667, 0.8333, 0.2138], ["Si", 0.5, 1.0, 0.2138], ["Si", 0.6667, 0.3333, 0.2138], ["Si", 0.8333, 0.6667, 0.2138], ["Si", 0.8333, 0.1667, 0.2138], ["C", 0.1667, 0.6667, 0.2272], ["C", 0.3333, 0.0, 0.2272], ["C", 0.1667, 0.1667, 0.2272], ["C", 0.3333, 0.5, 0.2272], ["C", 0.5, 0.8333, 0.2272], ["C", 0.5, 0.3333, 0.2272], ["C", 0.6667, 0.6667, 0.2272], ["C", 0.8333, 0.0, 0.2272], ["C", 0.6667, 0.1667, 0.2272], ["C", 0.8333, 0.5, 0.2272], ["C", 0.0, 0.8333, 0.2272], ["C", 0.0, 0.3333, 0.2272], ["H", 0.1667, 0.6667, 0.2499], ["H", 0.3333, 0.0, 0.2499], ["H", 0.1667, 0.1667, 0.2499], ["H", 0.3333, 0.5, 0.2499], ["H", 0.5, 0.8333, 0.2499], ["H", 0.5, 0.3333, 0.2499], ["H", 0.6667, 0.6667, 0.2499], ["H", 0.8333, 0.0, 0.2499], ["H", 0.6667, 0.1667, 0.2499], ["H", 0.8333, 0.5, 0.2499], ["H", 0.0, 0.8333, 0.2499], ["H", 0.0, 0.3333, 0.2499], ["B", 0.0531, 0.4699, 0.7885], ["N", 0.4805, 0.2585, 0.6575], ["B", 0.2146, 0.1032, 0.8194], ["B", 0.2914, 0.3493, 0.6643], ["N", 0.5693, 0.7542, 0.9643], ["B", 0.2153, 0.3884, 0.8731], ["Si", 0.5742, 0.3851, 0.9408], ["N", 0.7422, 0.0852, 0.7047], ["B", 0.2931, 0.668, 0.7942], ["B", 0.0343, 0.8183, 0.8681], ["O", 0.6255, 0.9068, 0.8841], ["B", 0.0901, 0.8796, 0.8265], ["N", 0.7697, 0.8619, 0.7055], ["B", 0.0283, 0.6082, 0.9054], ["B", 0.6453, 0.3754, 0.7257], ["O", 0.9694, 0.4979, 0.7703], ["N", 0.081, 0.0258, 0.619], ["N", 0.3683, 0.4947, 0.662], ["B", 0.6448, 0.4251, 0.8567], ["N", 0.646, 0.0307, 0.9246], ["N", 0.6245, 0.6956, 0.6626], ["N", 0.9994, 0.4002, 0.8142], ["O", 0.2878, 0.6659, 0.8238], ["N", 0.7607, 0.4516, 0.6646], ["N", 0.1628, 0.6304, 0.9189], ["B", 0.7167, 0.8387, 0.6774], ["B", 0.061, 0.9683, 0.9125], ["O", 0.2562, 0.8997, 0.739], ["Si", 0.6307, 0.2745, 0.6751], ["B", 0.6495, 0.4277, 0.8022], ["N", 0.1308, 0.8815, 0.9649], ["N", 0.0541, 0.7003, 0.8812], ["O", 0.525, 0.6593, 0.7928], ["O", 0.3293, 0.1381, 0.9679], ["B", 0.3318, 0.1427, 0.6665], ["N", 0.0101, 0.5199, 0.9631], ["N", 0.2956, 0.6588, 0.964], ["N", 0.6685, 0.1516, 0.6588], ["B", 0.5627, 0.1714, 0.7783], ["N", 0.147, 0.0815, 0.933], ["B", 0.9471, 0.2152, 0.7464], ["B", 0.7438, 0.964, 0.6313], ["N", 0.5284, 0.0609, 0.7613], ["N", 0.2077, 0.5305, 0.7794], ["N", 0.8507, 0.2772, 0.7414], ["N", 0.5262, 0.7593, 0.843], ["Si", 0.231, 0.0103, 0.7196], ["B", 0.7751, 0.1248, 0.9113], ["B", 0.596, 0.6441, 0.949], ["B", 0.8565, 0.5882, 0.6768], ["N", 0.7689, 0.4655, 0.7422], ["B", 0.4521, 0.4664, 0.7287], ["O", 0.3918, 0.1151, 0.8907], ["B", 0.4815, 0.2764, 0.897], ["N", 0.7355, 0.96, 0.6605], ["B", 0.1547, 0.6006, 0.9488], ["B", 0.7613, 0.4285, 0.8992], ["B", 0.0328, 0.3932, 0.8398], ["B", 0.3908, 0.5556, 0.6327], ["B", 0.3238, 0.7366, 0.6431], ["N", 0.507, 0.3597, 0.8696], ["B", 0.3801, 0.3263, 0.8542], ["N", 0.6269, 0.3299, 0.9113], ["N", 0.1772, 0.3272, 0.9019], ["N", 0.9546, 0.7977, 0.8409], ["N", 0.2215, 0.2053, 0.6599], ["B", 0.3221, 0.9447, 0.6699], ["O", 0.198, 0.3222, 0.9615], ["N", 0.8996, 0.2181, 0.9034], ["N", 0.887, 0.5068, 0.918], ["O", 0.2658, 0.0069, 0.6467], ["N", 0.6501, 0.261, 0.7099], ["B", 0.4331, 0.7346, 0.9495], ["N", 0.3295, 0.6436, 0.6225], ["B", 0.2197, 0.4356, 0.7602], ["B", 0.9963, 0.7817, 0.6867], ["O", 0.8688, 0.6959, 0.9686], ["B", 0.5631, 0.8965, 0.9092], ["N", 0.6474, 0.3385, 0.6145], ["O", 0.5126, 0.0378, 0.6161], ["N", 0.219, 0.1449, 0.7314], ["N", 0.2036, 0.883, 0.8486], ["O", 0.7903, 0.6322, 0.6158], ["N", 0.1273, 0.8082, 0.6172], ["N", 0.6859, 0.5507, 0.783], ["B", 0.7188, 0.0721, 0.6756], ["B", 0.7936, 0.7457, 0.7169], ["O", 0.5189, 0.0099, 0.9677], ["O", 0.7019, 0.8262, 0.6165], ["O", 0.1506, 0.288, 0.6174], ["N", 0.7593, 0.086, 0.6154], ["B", 0.9834, 0.8005, 0.9535], ["Si", 0.3955, 0.8956, 0.7532], ["B", 0.801, 0.7532, 0.9202], ["B", 0.5009, 0.594, 0.6798], ["B", 0.6279, 0.6818, 0.6323], ["O", 0.7712, 0.4559, 0.8707], ["B", 0.751, 0.5762, 0.7567], ["O", 0.7652, 0.8209, 0.8635], ["N", 0.3041, 0.7313, 0.8728], ["N", 0.3474, 0.0534, 0.6899], ["B", 0.2125, 0.2572, 0.7431], ["N", 0.7201, 0.3844, 0.9626], ["O", 0.8877, 0.0651, 0.7409], ["B", 0.5853, 0.7402, 0.8174], ["O", 0.3446, 0.7995, 0.7823], ["N", 0.9983, 0.6895, 0.6624], ["B", 0.6482, 0.062, 0.9538], ["N", 0.4135, 0.3197, 0.9231], ["O", 0.7716, 0.7052, 0.7441], ["Si", 0.7944, 0.4841, 0.6298], ["N", 0.9464, 0.8362, 0.9265], ["N", 0.4356, 0.771, 0.9202], ["B", 0.465, 0.7047, 0.7214], ["O", 0.6584, 0.4743, 0.8296], ["O", 0.0838, 0.904, 0.6993], ["Si", 0.262, 0.0448, 0.8683], ["N", 0.0812, 0.3878, 0.8665], ["N", 0.8502, 0.6838, 0.6965], ["N", 0.4879, 0.5963, 0.7098], ["B", 0.7409, 0.2036, 0.7204], ["Si", 0.2402, 0.2713, 0.9298], ["B", 0.3763, 0.7223, 0.8466], ["N", 0.3366, 0.8259, 0.6625], ["O", 0.532, 0.4017, 0.7208], ["N", 0.5489, 0.5091, 0.9633], ["N", 0.0914, 0.9624, 0.8842], ["B", 0.043, 0.679, 0.6344], ["N", 0.6062, 0.288, 0.7937], ["B", 0.2061, 0.0327, 0.9544], ["N", 0.5104, 0.5598, 0.6168], ["B", 0.8216, 0.7963, 0.8385], ["B", 0.8645, 0.4127, 0.7519], ["B", 0.8692, 0.4644, 0.9478], ["N", 0.1348, 0.9864, 0.805], ["N", 0.0974, 0.2917, 0.7522], ["N", 0.9704, 0.5328, 0.6195], ["B", 0.6601, 0.6612, 0.7938], ["N", 0.2898, 0.1798, 0.843], ["N", 0.7348, 0.7757, 0.814], ["B", 0.6446, 0.1043, 0.6302], ["B", 0.8004, 0.0024, 0.7186], ["B", 0.3024, 0.708, 0.9035], ["O", 0.3761, 0.2193, 0.6122], ["B", 0.1871, 0.7589, 0.8664], ["B", 0.5027, 0.276, 0.6281], ["N", 0.4465, 0.8054, 0.7305], ["N", 0.6635, 0.6685, 0.9222], ["B", 0.1493, 0.1721, 0.632], ["N", 0.3363, 0.4143, 0.7477], ["B", 0.6386, 0.8244, 0.8639], ["B", 0.1502, 0.944, 0.6287], ["O", 0.3222, 0.4169, 0.8545], ["O", 0.7842, 0.1366, 0.9661], ["B", 0.0352, 0.3043, 0.8929]]}, "definitions": "The barrier for holes is the channel's valence edge less the insulator's, and that for electrons is the insulator's conduction edge less the channel's. By our own rule, the glass's valence edge passes over one filled level for every 20 anions, which in oxides usually puts it 0.2 to 0.7 eV under the highest, and with nitrogen can put it further. Its conduction edge passes over up to as many empty levels that are spread over fewer than ten atoms.", "notes_on_the_results": {"why_null": "Most of this design's stacks have no gap, so charge can cross their interfaces and pin the line-up. The mean barriers are left null, as are those of each stack with no gap."}, "run_times": ["r²SCAN and HSE06 on the channel's crystal (8 atoms): 8 s on 16 vCPUs (Intel Xeon).", "melt, quench and vibrations of the glass with PET-MAD, 6 runs (146 atoms): 2,178 to 2,902 s each on 4 vCPUs (AMD EPYC).", "r²SCAN relaxation of the glass in the DFT code, 5 runs (146 atoms): 243 to 672 s each on 16 vCPUs (Intel Xeon).", "levels of the glass in the DFT code, once with HSE06 and twice with dielectric-dependent PBE0, 5 runs (146 atoms): 299 to 509 s each on 16 vCPUs (Intel Xeon).", "r²SCAN relaxation of the glass in the DFT code, with no result: 959 s on 16 vCPUs (Intel Xeon).", "melt and quench of the insulator on the channel with PET-MAD, 10 runs (323 atoms): 762 to 2,171 s each on 16 vCPUs (AMD EPYC, Intel Xeon).", "r²SCAN relaxation of the stack in the DFT code, 10 runs (419 atoms): 166 to 948 s each on 16 vCPUs (Intel Xeon)."]}